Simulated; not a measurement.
{"material": "amorphous Co₆₄Zr₁₇B₁₂Fe₇", "nominal_atomic_percent": {"B": 12.0, "Co": 64.0, "Fe": 7.0, "Zr": 17.0}, "how_its_cells_were_made": "The learned potential PET-OMat-S 1.0 cooled 4 melts of about 100 atoms (starting temperature 2900 to 3600 K) at 80 to 98 K/ps, with its pressure corrected to DFT's, to 45% of their starting temperature, and then to 300 K in a few ps. VASP, in r²SCAN at one k-point, with collinear spin from a ferromagnetic start, then relaxed each glass's atoms and volume at 0 K. So fast a quench leaves more disorder than a real glass has, and the composition may really crystallise or unmix.", "cell": "Number 2 of 4. One cell's values scatter about the glass's.", "atoms_in_the_cell": {"B": 12, "Co": 64, "Fe": 7, "Zr": 17}, "structure": {"method": "A learned potential's quench, relaxed in r²SCAN by VASP.", "cubic_cell_side_angstrom": 10.707, "positions_angstrom": {"B": [[4.91, 10.28, 8.18], [2.56, 9.05, 3.75], [2.46, 3.49, 4.28], [3.45, 4.6, 10.55], [7.44, 1.98, 1.78], [4.6, 5.25, 6.87], [9.34, 10.0, 4.07], [1.69, 0.16, 0.7], [9.61, 7.09, 3.3], [8.45, 1.83, 5.58], [3.98, 6.5, 7.94], [3.3, 1.4, 6.47]], "Co": [[3.95, 2.18, 4.66], [10.37, 5.7, 4.57], [10.01, 1.2, 4.48], [8.12, 3.84, 7.33], [3.06, 10.03, 7.3], [0.99, 7.54, 3.87], [4.82, 8.31, 7.96], [8.59, 0.26, 2.49], [6.54, 5.67, 2.28], [2.35, 2.96, 9.78], [6.77, 10.02, 7.47], [10.01, 2.33, 6.66], [9.6, 7.12, 0.07], [4.62, 2.98, 9.86], [0.25, 7.63, 6.36], [2.34, 8.45, 5.75], [0.24, 0.51, 2.27], [0.4, 6.45, 1.85], [3.6, 1.24, 8.48], [9.07, 5.38, 8.93], [2.35, 7.64, 8.08], [7.93, 6.08, 4.2], [10.02, 8.84, 2.49], [0.73, 9.91, 4.4], [6.62, 5.11, 5.97], [6.01, 3.39, 2.8], [1.19, 0.87, 6.57], [7.9, 3.9, 1.49], [1.78, 4.7, 1.03], [7.53, 1.53, 7.3], [4.55, 6.96, 6.0], [8.88, 3.94, 5.1], [3.72, 6.61, 10.07], [9.25, 1.92, 0.84], [3.3, 7.12, 3.88], [3.51, 1.04, 0.2], [4.1, 5.48, 1.92], [8.28, 0.26, 9.17], [2.62, 7.1, 1.53], [1.19, 7.74, 10.48], [1.61, 1.67, 3.93], [5.22, 10.22, 0.97], [7.5, 6.14, 0.09], [1.56, 0.6, 9.38], [8.35, 7.92, 8.41], [0.95, 9.51, 8.13], [5.56, 4.67, 0.34], [5.21, 0.69, 6.34], [5.62, 7.07, 3.75], [5.68, 1.99, 0.87], [8.9, 5.87, 1.97], [9.34, 8.2, 4.86], [4.27, 8.78, 2.41], [1.03, 2.09, 0.72], [7.58, 0.02, 5.0], [5.36, 7.31, 0.94], [9.85, 4.43, 0.25], [2.88, 0.09, 5.01], [3.57, 4.7, 8.5], [1.95, 5.21, 3.46], [1.56, 9.13, 1.89], [10.52, 4.6, 7.11], [5.8, 0.83, 9.4], [8.16, 2.35, 3.56]], "Fe": [[0.63, 3.46, 5.19], [6.55, 2.68, 5.14], [8.93, 6.18, 6.61], [1.98, 2.99, 7.42], [2.95, 0.16, 2.51], [7.38, 0.33, 0.57], [10.51, 7.43, 8.58]], "Zr": [[3.31, 9.29, 10.14], [7.42, 3.02, 9.82], [5.76, 0.76, 3.2], [3.38, 2.95, 1.97], [7.07, 7.92, 6.02], [2.13, 5.68, 6.14], [10.54, 3.57, 2.66], [1.16, 5.25, 9.37], [5.18, 3.0, 7.35], [7.41, 8.59, 2.6], [4.8, 9.3, 4.98], [6.35, 5.88, 8.49], [9.52, 10.2, 6.76], [10.1, 9.9, 10.68], [4.6, 4.74, 4.43], [10.33, 2.25, 9.08], [6.56, 8.84, 9.86]]}}, "density": {"method": "The volume that VASP's r²SCAN gave after the learned potential's quench.", "known_error": "Against 31 measured amorphous metals it was 3% high on average, and its root-mean-square error in a change was 9%.", "g_per_cm3": 7.9}}